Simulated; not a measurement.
{"formula": "NaAuO2", "space_group": "Cmcm", "property": "Seebeck coefficient against doping and temperature", "of": {"carriers": "holes"}, "method": {"name": "Boltzmann equation at a constant relaxation time, on HSE06's bands with spin–orbit coupling, as our own script fitted them to its levels and r²SCAN's", "program": "The DFT code and BoltzTraP2 26.3.1", "known_error": "In our only tests with gaps over 1 eV in r²SCAN, on three oxides and TiCoSb, whose gaps reach 2.2 eV, it fell short of all 14 measured coefficients, typically by a third."}, "notes": ["BoltzTraP2 interpolated the bands from 298 k-points that symmetry leaves distinct, and misses further points near the edges by about 1 meV.", "Each mass is that of one parabolic band with as many holes and the same conductivity or Seebeck coefficient.", "The values without an axis are for grains of all orientations side by side.", "While one sign of carrier conducts, the coefficient depends on how the relaxation time changes with energy, and not on its length. The second set of values has scattering in proportion to the density of states, which in doped crystals missed measurements by more, nearly always falling short, and sometimes had the wrong sign.", "Doping only moves the Fermi level in the static crystal's bands, which is crude at 10²¹ per cm³. Phonon drag and polarons are left out, and whether the crystal can be so doped or so heated isn't calculated.", "The remaining notes are on the crystal's structure and ground state.", "A real form can lie above another if it is made at high pressure or temperature. DFT can also misrank two forms, as r²SCAN puts rutile above anatase, and hcp Co above bcc.", "In our tests on compounds of Rh, Ir, Pd, Pt or Au with oxygen or a halogen, the gap in r²SCAN was typically 30 to 50% narrower than HSE06's, which may itself be too wide."], "caution": "Some of these results are doubtful; see the notes after them.", "structure": {"cell": {"a": 3.549, "b": 11.238, "c": 5.885}, "sites": [["Na", "4c", 0, 0.2163, 0.25], ["Au", "4c", 0, 0.4967, 0.25], ["O", "8f", 0, 0.3786, 0.5069]], "relaxed_in": "r²SCAN", "starting_structure": "a calculated one from the Materials Project"}, "values": {"net_doping_per_cm3": [1e+18, 1e+19, 1e+20, 1e+21], "seebeck_coefficient_microvolt_per_K": {"300 K": [621, 424, 238, 104], "600 K": [745, 547, 352, 177], "900 K": [808, 610, 413, 225]}, "seebeck_coefficient_with_scattering_by_density_of_states_microvolt_per_K": {"300 K": [539, 342, 156, 43], "600 K": [651, 453, 260, 104], "900 K": [724, 526, 330, 155]}, "seebeck_coefficient_by_axis_microvolt_per_K": {"a": {"300 K": [623, 426, 240, 107], "600 K": [743, 545, 350, 172], "900 K": [795, 597, 399, 208]}, "b": {"300 K": [606, 408, 220, 69], "600 K": [696, 497, 301, 116], "900 K": [739, 541, 343, 149]}, "c": {"300 K": [625, 428, 242, 112], "600 K": [756, 558, 364, 190], "900 K": [824, 626, 428, 240]}}, "conductivity_over_relaxation_time_1e18_per_ohm_m_s": {"300 K": [0.013, 0.13, 1.3, 12], "600 K": [0.012, 0.12, 1.2, 11], "900 K": [0.011, 0.11, 1.1, 10]}, "conductivity_over_relaxation_time_by_axis_1e18_per_ohm_m_s": {"a": {"300 K": [0.0095, 0.094, 0.93, 8.5], "600 K": [0.0084, 0.084, 0.83, 7.8], "900 K": [0.0073, 0.073, 0.73, 6.8]}, "b": {"300 K": [0.0072, 0.072, 0.69, 5.0], "600 K": [0.0049, 0.049, 0.48, 3.6], "900 K": [0.0033, 0.033, 0.33, 2.6]}, "c": {"300 K": [0.024, 0.24, 2.3, 22], "600 K": [0.022, 0.22, 2.2, 21], "900 K": [0.021, 0.21, 2.1, 21]}}, "fermi_level_below_the_valence_band_top_eV": {"300 K": [-0.12, -0.06, 0.01, 0.12], "600 K": [-0.3, -0.18, -0.06, 0.08], "900 K": [-0.52, -0.34, -0.16, 0.04]}, "conductivity_mass_in_electron_masses": {"300 K": [2.1, 2.1, 2.1, 2.4], "600 K": [2.4, 2.4, 2.4, 2.6], "900 K": [2.7, 2.7, 2.7, 2.8]}, "seebeck_mass_in_electron_masses": {"300 K": [2.7, 2.7, 2.8, 3.8], "600 K": [3.5, 3.5, 3.6, 3.9], "900 K": [3.8, 3.8, 3.8, 4.0]}, "highest_power_factor_over_relaxation_time_1e10_W_per_m_K2_s": {"300 K": 13, "600 K": 34, "900 K": 51}, "doping_at_that_power_factor_per_cm3": {"300 K": 1e+21, "600 K": 1e+21, "900 K": 1e+21}, "seebeck_coefficient_at_that_power_factor_microvolt_per_K": {"300 K": 104, "600 K": 177, "900 K": 225}, "gap_of_these_bands_eV": 2.87}, "ground_state": {"method": "r²SCAN", "program": "dft", "energy_above_hull_meV_per_atom": 51, "magnetic_order": "none"}, "notes_on_the_results": {"notes": ["The bands are r²SCAN's, corrected by a fit to HSE06's own levels at 51 k-points. Near the edges the fit misses a point that is left out of it by about 1 meV, on average.", "The bands have a gap of 2.87 eV, against a gap of 1.53 eV in r²SCAN with spin–orbit coupling.", "Within 0.3 eV of their top, the valence bands have maxima at Γ (one valley), at the zone-boundary point k = (0, 1, 0) (one valley, 0.07 eV lower) and at a point near k = (0, 0.63, 0) (2 valleys, 0.12 eV lower). Here k is in the reciprocal axes of the conventional cell. Valleys with a barrier of under 15 meV between them count as one.", "The highest power factor is sought among the dopings of 10¹⁷ to 10²¹ per cm³ that give the coefficient the carriers' own sign, and leave the Fermi level within 0.5 eV of the gap. At 300, 600 and 900 K it is still rising at one of those limits.", "The remaining notes are on the crystal's structure and ground state.", "The crystal lies 51 meV per atom above another structure of this formula, one built by analogy with a form of NaAuSe₂, in space group P2_1/c."]}, "run_times": {"this_property": ["r²SCAN+SOC single point with band energies, 4 runs (8 atoms, 80 k-points): from 11 s (bands at 97 k-points) to 13 s (bands at 96 k-points) on 16 vCPUs, summing to 47 s.", "r²SCAN+SOC single point with band energies, 2 runs (8 atoms, 80 k-points): 13 s (bands at 6 k-points) and 14 s (bands at 12 k-points) on 4 vCPUs (AMD EPYC).", "Gaussian-process model of a hybrid's correction to the bands, 3 runs: 1 s each on 4 vCPUs (AMD EPYC), summing to 3 s.", "HSE06+SOC single point with band energies, 2 runs (8 atoms, 45 k-points, light settings): 31 s (bands at 17 k-points) and 47 s (bands at 22 k-points) on 16 vCPUs (AMD EPYC).", "BoltzTraP2, band interpolation and Boltzmann transport (8 atoms, 6 bands, 298 irreducible k-points): 7 s on 4 vCPUs (AMD EPYC).", "BoltzTraP2, band interpolation and search for valleys (8 atoms, 6 bands, 298 irreducible k-points): 4 s on 4 vCPUs (AMD EPYC).", "Together these used 36 vCPU-minutes."]}}